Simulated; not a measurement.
{"formula": "Ag3SbF12", "space_group": "P-1", "property": "surface energy and band edges", "of": {"face": "(1 -1 0)", "termination": "F, with F at 0.16 Å and F at 1.01 Å beneath it as cut"}, "method": {"name": "r²SCAN on a slab, with HSE06 for the band edges that are marked so", "program": "dft", "known_error": "Magnets with a gap are untested, and on ten faces of other crystals ionisation energies were on average 0.8 eV too low in r²SCAN and 0.4 eV off in HSE06, and up to 1.7 and 1.1 too low."}, "notes": ["The slab was started in the crystal's magnetic order, and no other was tried at the face.", "The band edges given are the crystal's own.", "The surface stress is rough: in our test on one face of a metal, it went from 0.8 to 1.9 N/m with the mesh and the thickness.", "The moments are sizes, for each element's outermost atoms, however deep those lie. Each is within a sphere whose radius is about 0.4 of its atom's shortest bond, so a change in that bond at the face changes the value by that alone.", "The cut parts a slightly buckled plane of atoms, and a face that ends in the whole plane can have very different values.", "The cut breaks 6.5 Ag–F (2.13 to 2.32 Å) bonds per nm², for the two new faces together.", "The slab's atoms weren't shaken in DFT, so any distortion that orders the orbitals at the face may have been missed. In our tests with a U on six faces whose ions have a choice of orbitals, shaking lowered two surface energies, by 12 and 23%.", "The slab is bare and stoichiometric. A learned potential (PET-OMat) chose its cut and starting positions, from which r²SCAN relaxed it, with its middle held. A reconstruction may have been missed.", "The values leave out spin–orbit coupling.", "The remaining notes are on the crystal's structure and ground state.", "r²SCAN can choose the wrong magnetic order, or give one to a crystal that really has none."], "caution": "Some of these results are doubtful; see the notes after them.", "structure": {"cell": {"a": 5.321, "b": 5.751, "c": 7.857, "alpha": 80.23, "beta": 84.71, "gamma": 87.17}, "sites": [["Ag", "1a", 0, 0, 0], ["Ag", "1b", 0, 0, 0.5], ["Ag", "1e", 0.5, 0.5, 0], ["Sb", "1h", 0.5, 0.5, 0.5], ["F", "2i", 0.1045, 0.0048, 0.7432], ["F", "2i", 0.186, 0.6654, 0.0718], ["F", "2i", 0.2332, 0.3583, 0.414], ["F", "2i", 0.336, 0.2019, 0.0571], ["F", "2i", 0.2991, 0.5129, 0.708], ["F", "2i", 0.3686, 0.8062, 0.4087]], "relaxed_in": "r²SCAN", "starting_structure": "a guess, made by putting other elements into another crystal's structure, and relaxing or resizing it with learned potentials", "slab": {"atoms": 80, "thickness_A": 19.0, "surface_cell": {"a": 8.03, "b": 7.86, "gamma": 79.5}}}, "values": {"surface_energy_J_per_m2": 0.24, "ionisation_energy_eV": 8.18, "electron_affinity_eV": 7.95, "ionisation_energy_hse06_eV": 8.93, "electron_affinity_hse06_eV": 7.35, "work_function_eV": 8.23, "gap_at_face_eV": 0.0, "tensile_surface_stress_averaged_over_directions_N_per_m": 0.6, "outer_atoms_move_out_from_slab_middle_A": {"F": 0.0}, "moment_within_spheres_of_topmost_atoms_μB": {"Ag": {"least": 0.03, "greatest": 0.36}}, "their_moment_within_spheres_in_the_crystal_μB": {"Ag": {"least": 0, "greatest": 0.41}}}, "ground_state": {"method": "r²SCAN", "program": "dft", "energy_above_hull_meV_per_atom": 2, "magnetic_order": "ferrimagnetic"}, "notes_on_the_results": {"notes": ["The slab has next to no gap. That may be because its faces have states of their own, but also because its d or f electrons have filled other orbitals than in the crystal, so all its values are doubtful.", "HSE06 was run on a mesh that is coarse for a slab with no gap, so its band edges are less sure.", "The final run, on a finer mesh than the relaxation's, leaves forces of up to 0.11 eV/Å, so the moves are rough.", "The remaining notes are on the crystal's structure and ground state.", "Its opposed Ag moments are equal, as in an antiferromagnet, and it counts as ferrimagnetic only because no symmetry relates their sites.", "Without a U, the gap in r²SCAN of a compound with moments on an open d shell can be several times too narrow."]}, "run_times": {"this_property": ["The learned potential PET-OMat, first guess at the structure, which DFT may not use (16 atoms): 16 s on 4 vCPUs (AMD EPYC).", "The learned potential PET-OMat, screening and relaxations of candidate slabs, 4 runs: from 3.8 min (at most 96 atoms, 1 face) to 8.9 min (at most 96 atoms, 14 faces) on 16 vCPUs, summing to 23 min.", "r²SCAN relaxation in a fixed cell, 13 runs (spin-polarised, cell with vacuum): from 63 s (48 atoms, 9 k-points, 6 steps) to 16 min (96 atoms, 28 k-points, 9 steps) on 16 vCPUs (AMD EPYC), summing to 54 min.", "r²SCAN single point, 22 runs (spin-polarised): from 17 s (16 atoms, 150 k-points) to 18 min (96 atoms, 55 k-points, cell with vacuum) on 16 vCPUs (AMD EPYC), summing to 87 min.", "r²SCAN single point with band energies, 3 runs (spin-polarised): from 14 s (16 atoms, 80 k-points, bands at 1 k-point) to 3.5 min (80 atoms, 16 k-points, bands at 20 k-points, cell with vacuum) on 16 vCPUs (AMD EPYC), summing to 7.0 min.", "r²SCAN single point with band energies (16 atoms, 32 k-points, bands at 1 k-point, spin-polarised): 19 s on 4 vCPUs (AMD EPYC).", "HSE06 single point with band energies (16 atoms, 32 k-points, bands at 5 k-points, spin-polarised): 58 s on 16 vCPUs (AMD EPYC).", "HSE06 single point, 4 runs (spin-polarised, cell with vacuum): from 3.7 min (48 atoms, 9 k-points) to 14 min (64 atoms, 8 k-points) on 16 vCPUs (AMD EPYC), summing to 27 min.", "Together these used 53 vCPU-hours.", "These runs were for 4 cuts of its faces together."]}}